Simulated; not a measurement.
{"formula": "HfTe2", "space_group": "P-3m1", "property": "sound speeds, the Debye temperature, and rough estimates of the thermal conductivity", "method": {"name": "Christoffel's equation for sound, starting from the crystal as relaxed in PBE", "program": "dft", "run_in": "PBE", "by_quantity": ["Debye temperature, longitudinal speed of sound, transverse speed of sound: PBE, from the elastic constants"], "in_general": "The elastic constants, from strained cells in the ground state's own method, give the speeds and the Debye temperature. Cahill's model gives the conductivity of a glass, and Slack's formula a rough one for the crystal, with no scattering calculated and the anharmonicity guessed from Poisson's ratio. In our test on 51 measured crystals, with r²SCAN's elastic constants, Slack's was typically off by a factor of 2.6, either way. The ground state's own program gives the stresses. Our own scripts fit the elastic constants to them, and apply the published formulas.", "caveats": ["PBE has no long-range dispersion forces, so any speed that rests on contacts between neutral layers, chains or molecules is unsure."]}, "notes": ["PBE has no long-range dispersion forces, so any speed that rests on contacts between neutral layers, chains or molecules is unsure."], "caution": "Some of these results are doubtful; see the notes after them.", "structure": {"cell": {"a": 3.976, "c": 7.22}, "sites": [["Hf", "1a", 0, 0, 0], ["Te", "2d", "1/3", "2/3", 0.2455]], "relaxed_in": "PBE", "starting_structure": "a calculated one from the Materials Project"}, "values": {"longitudinal_sound_speed_of_a_polycrystal_in_km/s": 1.9, "shear_sound_speed_of_a_polycrystal_in_km/s": 1.2, "Debye_mean_of_the_sound_speeds_in_km/s": 1.06, "highest_sound_speed_in_any_direction_in_km/s": 2.93, "lowest_sound_speed_in_any_direction_in_km/s": 0.72, "acoustic_impedance_of_a_polycrystal_in_MRayl": 13.8, "Debye_temperature_from_the_elastic_constants_in_K": 99, "least_lattice_thermal_conductivity_at_300_K_by_Cahill's_model_in_W/(m_K)": 0.23, "lattice_thermal_conductivity_at_300_K_by_Slack's_formula_in_W/(m_K)": null}, "notes_on_the_results": {"notes": ["Sound, from the elastic constants by the DFT code's PBE: in a polycrystal 1.90 km/s lengthwise and 1.20 in shear, from a bulk modulus of 12.1 GPa, a shear modulus of 10.5 GPa and a density of 7.29 g/cm³. Its acoustic impedance is 13.8 MRayl.", "The three waves' speeds in km/s are 2.93, 1.90 and 0.72 along a; 1.03, 0.72 and 0.72 along c. Over all directions they range from 0.72 to 2.93.", "Debye temperature: 99 K, from a mean speed of 1.06 km/s, which is over the single crystal's directions and weights the slowest waves most.", "Cahill's model gives 0.23 W/(m K) at 300 K for the conductivity that its lattice would have as a glass, which is roughly the least that it could have.", "In PBE it is a metal, whose electrons carry and scatter heat, so Slack's estimate is left out.", "A strain moves atoms by up to 0.06 Å, so a constant may depend on the strain's size."]}, "run_times": {"this_calculation": ["PBE relaxation in a fixed cell for the elastic constants, 5 runs (3 atoms, 3,610 k-points): from 16 s (3 steps) to 55 s (4 steps) on 16 vCPUs (AMD EPYC), summing to 3.1 min.", "PBE single point for the elastic constants (3 atoms, 3,610 k-points): 9 s on 4 vCPUs (AMD EPYC).", "Together these used 50 vCPU-minutes."]}}